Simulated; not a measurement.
{"formula": "GeSi2Se6", "space_group": "C2/c", "property": "effective masses", "method": {"name": "r²SCAN+rVV10 without spin–orbit coupling or phonons, as the bare bands' conductivity masses, averaged over each edge's carriers at 300 K", "program": "The DFT code and BoltzTraP2 26.3.1", "known_error": "In our tests against HSE06 with spin–orbit coupling, r²SCAN's mean masses were 8% off for the electrons of 12 semiconductors and 13% off for the holes of nine, which were mostly too light."}, "notes": ["A carrier's mass is the harmonic mean over directions.", "The distance to the next band is the least at one k-point, among the states within 0.1 eV of the edge.", "Coordinates of k are in the reciprocal axes of the conventional cell.", "The remaining notes are on the crystal's structure and ground state.", "The gap in r²SCAN+rVV10 is typically 20 to 30% too narrow, by our tests."], "structure": {"cell": {"a": 13.067, "b": 13.271, "c": 6.034, "beta": 116.63}, "sites": [["Ge", "4e", 0, 0.2022, 0.25], ["Si", "8f", 0.2113, 0.4179, 0.3449], ["Se", "8f", 0.1038, 0.0911, 0.5918], ["Se", "8f", 0.1214, 0.2808, 0.1062], ["Se", "8f", 0.1524, 0.4294, 0.646]], "relaxed_in": "r²SCAN+rVV10", "starting_structure": "a calculated one from the Alexandria database"}, "values": {"electron_mass_mₑ": 0.6, "electron_masses_by_direction_mₑ": {"at 20° from the normal to the bc plane": 0.35, "along b": 0.66, "at 20° from c": 1.5}, "electron_density_of_states_mass_mₑ": 0.64, "effective_density_of_conduction_states_at_300_K_per_cm3": 1.3e+19, "conduction_bottom_at": "zone-boundary point k = (0, 1, 0)", "distance_to_the_next_conduction_band_eV": 0.73, "hole_mass_mₑ": 1.1, "hole_masses_by_direction_mₑ": {"at 9° from the normal to the bc plane": 0.67, "along b": 0.94, "at 9° from c": 3.9}, "hole_density_of_states_mass_mₑ": 1.5, "effective_density_of_valence_states_at_300_K_per_cm3": 4.7e+19, "valence_top_at": "zone-boundary point k = (0, 1, 0)", "distance_to_the_next_valence_band_eV": 0.21}, "ground_state": {"method": "r²SCAN+rVV10", "program": "dft", "energy_above_hull_meV_per_atom": 54, "magnetic_order": "none"}, "run_times": {"this_property": ["r²SCAN+rVV10 single point with band energies, 6 runs (18 atoms, 24 k-points): from 11 s (bands at 17 k-points) to 59 s (bands at 286 k-points) on 16 vCPUs (AMD EPYC), summing to 3.5 min.", "BoltzTraP2, band interpolation and Boltzmann transport (18 atoms, 5 bands, 575 irreducible k-points): 16 s on 4 vCPUs (AMD EPYC).", "Together these used 58 vCPU-minutes."]}}